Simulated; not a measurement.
{"formula": "ZnBe3Se4", "space_group": "P-43m", "property": "point defect", "of": {"defect": "Zn vacancy"}, "method": {"name": "HSE06 supercell at one k-point, with the atoms held where r²SCAN left them after a search in PBEsol, and corrected for its size", "program": "VASP 6.6.1, with our DFT code for the band gap and the permittivities, and pydefect 0.10.1 for the correction", "known_error": "This sort of defect wasn't checked systematically, but donors' levels deeper than 0.1 eV were 0.3 eV from measured ones on average, and anion vacancies' 0.5 eV; it binds localised holes less deeply than our study in r²SCAN, by up to 2 eV in the widest gaps."}, "notes": ["At a charge of 0 or above, the vacancy's holes can bond the anions around it in many ways. So further starting structures brought those anions together, or moved one towards the empty site. The most promising new structures, if any, were also relaxed in r²SCAN, and count where it finds them clearly lower. A still lower one isn't ruled out.", "The remaining notes are on the crystal's structure and ground state.", "The gap in r²SCAN is typically 20 to 30% too narrow, by our tests."], "caution": "Some of these results are doubtful; see the notes after them.", "values": {"host_band_gap_eV": 3.56, "stable_charges": null, "transition_levels": [{"charges": "+2/0", "above_valence_band_eV": null, "below_conduction_band_eV": null}, {"charges": "0/-1", "above_valence_band_eV": 0.69, "below_conduction_band_eV": 2.87}, {"charges": "-1/-2", "above_valence_band_eV": 1.1, "below_conduction_band_eV": 2.46}]}, "structure": {"cell": {"a": 5.293}, "sites": [["Zn", "1a", 0, 0, 0], ["Be", "3c", 0, 0.5, 0.5], ["Se", "4e", 0.2618, 0.2618, 0.2618]], "relaxed_in": "r²SCAN", "starting_structure": "a calculated one, made by putting other elements into a structure from the Materials Project or the Crystallography Open Database and relaxing it with the learned potential PET-OMat"}, "ground_state": {"method": "r²SCAN", "program": "our DFT code", "energy_above_hull_meV_per_atom": 25, "magnetic_order": "none"}, "notes_on_the_results": {"notes": ["Charges from +4 to −2 were calculated, in a supercell of 64 atoms whose images lie 10.6 Å apart. There, at one mean-value k-point, away from Γ, VASP relaxed 31 defect structures with PBEsol, and then, with r²SCAN, the best at each charge that the defect held. A relaxation stops, often at its first step in the second functional, once it is predicted to gain under 4 meV more in the first or 8 meV in the second, and that gain is counted. One that runs out of steps may have up to 50 meV left. The size correction (after Kumagai and Oba) uses a static permittivity of 8.1.", "VASP then ran HSE06 on four of the defect's structures and on the perfect cell, with the atoms held. Those are the states that were stable in r²SCAN or might become so, and the hybrid hasn't tested any other charge. The valence-band top is the perfect cell's highest level, moved by r²SCAN's step from its k-point to the true top, and the gap of 3.6 eV is HSE06's by our DFT code.", "As the Fermi level rises through the gap, the defect's charge seems to go from +2 to 0, then −1, then −2. (+2/0) isn't settled: at a charge of +1, no state was found that holds its electron, but with a calculated band mass of 0.52 free-electron masses that would be bound too tightly for a hydrogen-like model. Whatever that state's energy, the charges +2 and 0 cross 0.17 eV above the valence-band top and 3.39 eV below the conduction-band bottom. The charge of 0 may not be stable at all, since the state at a charge of +1 may lie lower. (0/−1) lies 0.69 eV above the valence-band top and 2.87 eV below the conduction-band bottom. (−1/−2) lies 1.10 eV above the valence-band top and 2.46 eV below the conduction-band bottom.", "Counting from the valence-band top, the study from r²SCAN's energies, in the same gap, has (+2/0) unsettled at 0.15 eV; (0/−1) unsettled at 0.27 eV; (−1/−2) at 1.41 eV. That study's energy at a charge of −1 isn't plain r²SCAN's, whose self-interaction tends to spread a carrier. The trapped hole's energy is taken from its orbital, as calculated in the same structure without that carrier.", "At a charge of −2, its 4 nearest Se (at first 2.40 Å away) move about 0.1 Å inwards. At a charge of −1, with one unpaired electron and 50% of the atoms' spin on one Se, its 4 nearest Se (at first 2.40 Å away) move about 0.1 Å inwards. At a charge of 0, its 4 nearest Se (at first 2.40 Å away) move by 0.1 to 0.4 Å inwards, and two Se have formed a bond of 2.46 Å. At a charge of +2, one Se atom nearby moves 2.7 Å, into the empty site, and then has 3 Se at 2.52 Å.", "With self-interaction taken out, the study in r²SCAN traps a hole 1.41 eV from the valence-band top, at a charge of −1. Methods can differ by half an eV or more on such a carrier, even on one structure.", "At a charge of +2 it has in effect become Se on Zn's site beside a vacancy of Se. No barrier to that change was calculated, so a plain vacancy may persist, with other levels. Only the nearest neighbours are listed, so longer bonds may be left out.", "HSE06 often makes so wide a gap too narrow, by a few tenths of an eV or, in the widest, by over 2 eV, so levels may lie further from one edge or both than is given, and one just inside the true gap may be missed."]}, "run_times": {"this_property": ["Our DFT code, r²SCAN single point (8 atoms, 54 k-points): 6 s on 4 vCPUs (AMD EPYC).", "Our DFT code, HSE06 single point (8 atoms, 32 k-points): 10 s on 16 vCPUs (AMD EPYC).", "Our DFT code, r²SCAN single point with band energies (8 atoms, 128 k-points, bands at 4 k-points): 9 s on 4 vCPUs (AMD EPYC).", "Our DFT code, r²SCAN DFPT Γ-point phonons, permittivity and Born charges with their ground state (8 atoms, 54 k-points, further k-points of its own for the field's response): 44 s on 4 vCPUs (AMD EPYC).", "pydefect, finite-size charge corrections, 40 runs: 2 to 6 s each on 4 vCPUs, summing to 2.1 min.", "Its runs, timed or not, include those on the perfect crystal, and the semilocal search for the defect's structures."]}}